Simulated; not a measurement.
{"formula": "IrAu3Zn4", "space_group": "P4/mmm", "property": "orbital make-up of the electronic states", "method": {"name": "r²SCAN, with Löwdin's projections of the states", "program": "our DFT code", "known_error": "In our tests on 61 crystals, our DFT code and VASP agreed within 0.05 eV on a centre and 1 point on a share nine times in ten, but another choice of orbitals often changes a share by 10 to 60% of itself, and typically moves a centre by 0.1 eV, or by 0.3 for an early metal's d and 0.7 for a metal's p."}, "notes": ["Our DFT code projects the states on free atoms' orbitals, made orthogonal by Löwdin's method, and our own script averages over energy, so counts and shares are approximate.", "A shell's centre is the mean energy of the middle 80% of its filled states, over all its element's atoms, and its marks are the means around their 10% and 90% points. Its count includes its share of the bonds, so a formally empty shell has one too.", "In our tests against measurement (in arXiv:1505.05245 and arXiv:2007.11150), r²SCAN put the d states of Zn and Cd 1.6 to 3.2 eV too high.", "Energies are from the Fermi level, and states are counted down to −12 eV, or −17 for Zn 3d. A shell may have gaps between its marks, so its centre is a mean and needn't be a level. Weight in a distant band can pull a mark far out, and the centre too.", "Densities of states are of both spins, and are converged to about 5%, except beside narrow peaks and in dips. Those at the Fermi level are averaged over about 0.1 eV, so beside a steep edge they take in its tail.", "These states are calculated without spin–orbit coupling, which would split Au 5d and Ir 5d."], "caution": "Some of these results are doubtful; see the notes after them.", "values": {"filled_shells": {"Ir 5d": {"electrons_per_atom": 8.5, "centre_eV": -2.59, "lower_mark_eV": -5.9, "upper_mark_eV": -1.0}, "Au 5d": {"electrons_per_atom": 9.8, "centre_eV": -5.16, "lower_mark_eV": -7.3, "upper_mark_eV": -3.7}, "Zn 3d": {"electrons_per_atom": 10.0, "centre_eV": -7.7, "lower_mark_eV": -8.2, "upper_mark_eV": -6.5}}, "states_at_the_fermi_level_per_eV_per_atom": 0.24, "mean_states_per_eV_per_atom_in_ranges_from_the_fermi_level": {"−1.5 to 0 eV": 0.39, "−0.3 to 0 eV": 0.23, "0 to 0.3 eV": 0.23, "0 to 1.5 eV": 0.26}, "shares_at_the_fermi_level_percent": {"Ir 5d": 19, "Au 5d": 9, "Zn 3d": 2, "the rest": 71}, "states_at_the_fermi_level_per_eV_per_atom_of_its_element": {"Ir 5d": 0.36, "Au 5d": 0.055, "Zn 3d": 0.008}}, "structure": {"cell": {"a": 3.089, "c": 12.617}, "sites": [["Ir", "1a", 0, 0, 0], ["Au", "1b", 0, 0, 0.5], ["Au", "2g", 0, 0, 0.2415], ["Zn", "2h", 0.5, 0.5, 0.1121], ["Zn", "2h", 0.5, 0.5, 0.3712]], "relaxed_in": "r²SCAN", "starting_structure": "a calculated one from the Alexandria database"}, "ground_state": {"method": "r²SCAN", "program": "our DFT code", "energy_above_hull_meV_per_atom": 14, "magnetic_order": "none"}, "notes_on_the_results": {"notes": ["Within 1.5 eV of the Fermi level the density of states, per eV and atom and averaged over about 0.1 eV, is highest (0.79) at the lower end of that range. Within 1.5 eV of the Fermi level it is lowest (0.23) at +0.30 eV.", "The rest of the states lies in shells that aren't named, such as most elements' outer s, or in no orbital, as between the atoms. At the Fermi level it is so large that the named shells are a poor description. Most metals' empty p shells aren't projected on, so their neighbours' counts and shares take in part of that weight."]}, "run_times": {"this_property": ["Our DFT code, r²SCAN single point with density of states (8 atoms, 432 k-points, 2,646-point k-mesh for the density of states): 13 s on 16 vCPUs (AMD EPYC)."]}}